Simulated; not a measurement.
{"formula": "CuInSe2", "space_group": "I-42d", "property": "point defect", "of": {"defect": "Mg on Cu's site"}, "method": {"name": "r²SCAN supercell at one k-point, searched from several starting structures in PBEsol, corrected for its size, and set against HSE06's band edges, with the energies of the states that are stable or nearly so from a larger supercell of 128 atoms", "program": "VASP 6.6.1, with our DFT code for the band edges and the permittivity, and pydefect 0.10.1 for the correction", "known_error": "Twenty donors' levels were 0.15 eV from measured ones on average, but the seven deeper than 0.1 eV were 0.4 off and the worst 1.4; formation energies were 0.5 eV off for Schottky and Frenkel pairs, nearly all in halides, and a like calculation of neutral oxygen vacancies was 0.8 eV off; those tests had no larger supercell and no host whose gap r²SCAN closes."}, "notes": ["The remaining notes are on the crystal's structure and ground state.", "r²SCAN puts Cu's and Ag's filled d levels too high, so such a compound's gap is typically 0.6 to 1.1 eV too narrow, and can close."], "caution": "Some of these results are doubtful; see the notes after them.", "values": {"host_band_gap_eV": 0.76, "stable_charges": [1, 0], "further_charges_may_be_stable": true, "transition_levels": [{"charges": "+1/0", "above_valence_band_eV": 0.75, "below_conduction_band_eV": 0.01, "kind": "shallow donor"}], "formation_energy_with_fermi_level_at_valence_band_top_eV": {"+1": -0.38, "0": 0.37}, "formation_energy_with_fermi_level_in_mid_gap_eV": 0.0, "growth_for_these_energies": {"favours_the_defect": "most", "chemical_potentials_from_elements_at_0_K_eV": {"Mg": -2.07, "Cu": 0.0}, "in_equilibrium_with": ["solid InSe from the Materials Project", "solid MgSe from the Materials Project"]}}, "structure": {"cell": {"a": 5.803, "c": 11.67}, "sites": [["Cu", "4a", 0, 0, 0], ["In", "4b", 0, 0, 0.5], ["Se", "8d", 0.2205, 0.25, 0.125]], "relaxed_in": "r²SCAN", "starting_structure": "a measured one from the Crystallography Open Database"}, "ground_state": {"method": "r²SCAN", "program": "our DFT code", "energy_above_hull_meV_per_atom": 0, "magnetic_order": "none"}, "notes_on_the_results": {"notes": ["Charges from +1 to −1 were calculated, in a supercell of 48 atoms whose images lie 10.9 Å apart. There, at one mean-value k-point, away from Γ, VASP relaxed seven defect structures with PBEsol, and then, with r²SCAN, the best at each charge that the defect held. A relaxation stops, often at its first step in the second functional, once it is predicted to gain under 4 meV more in the first or 8 meV in the second, and that gain is counted. One that runs out of steps may have up to 50 meV left. The size correction (after Kumagai and Oba) uses a static permittivity of 14.3 to 14.7 by axis, from our DFT code's perturbation theory with r²SCAN. That functional gives this crystal next to no gap, so the permittivity is a rough one, from a coarse k-mesh that avoids the points of high symmetry.", "Aligned by the mean electrostatic potential, HSE06's valence-band top lies 0.56 eV below r²SCAN's, and its conduction-band bottom 0.15 eV above r²SCAN's, whose gap is 0.04 eV with the supercell's settings. Since its bands meet or nearly do, r²SCAN's edges needn't be the same states as HSE06's, so whatever rests on them is rough. Unless it is said below, a deep level stays put while those edges move, so its depth changes by that edge's shift.", "With r²SCAN, VASP also relaxed the states that are stable or nearly so in a larger supercell, of 128 atoms whose images lie 16.4 Å apart, and corrected them likewise. That changed their energies by +0.01 eV at +1. The results include those changes, while the structures and any other state's energy are the first cell's. Counting from the valence-band top, the first cell alone gave (+1/0) shallow, under 0.01 eV from the conduction-band bottom by a hydrogen-like model.", "The level (+1/0) is shallow: no deeper state of its electron was found by a search that began in PBEsol, and a hydrogen-like model with a calculated band mass of 0.067 free-electron masses binds it by under 0.01 eV.", "At a charge of +1, it has 4 Se at 2.55 Å, where Cu had 4 Se at 2.42 Å.", "With the Fermi level less than 0.38 eV above the valence-band top its energy is below zero, so it would form until it had pushed the Fermi level back.", "A DX centre isn't ruled out, since the search has missed that deep state of charge −1 in other such donors. With so narrow a gap in r²SCAN the bands are far from parabolic, so the band mass is rough, and so is a shallow level's depth. Only the nearest neighbours are listed, so longer bonds may be left out."]}, "run_times": {"this_property": ["Our DFT code, r²SCAN single point (8 atoms, 75 k-points): 8 s on 4 vCPUs (AMD EPYC).", "Our DFT code, HSE06 single point with band energies, 2 runs (8 atoms, 75 k-points): 48 s (bands at 1 k-point) and 62 s (bands at 3 k-points) on 16 vCPUs (AMD EPYC).", "Our DFT code, HSE06 single point (8 atoms, 75 k-points): 34 s on 16 vCPUs (AMD EPYC).", "Our DFT code, r²SCAN single point with band energies (8 atoms, 5×5×5 k-mesh, bands at 4 k-points): 9 s on 4 vCPUs (AMD EPYC).", "Our DFT code, r²SCAN DFPT permittivity and Born charges with their ground state (8 atoms, 75 k-points): 13 min on 4 vCPUs (AMD EPYC).", "Our DFT code, r²SCAN DFPT Γ-point phonons with their ground state (8 atoms, 75 k-points): 11 min on 16 vCPUs (AMD EPYC).", "pydefect, finite-size charge corrections, 8 runs: 2 to 3 s each on 4 vCPUs (Intel Xeon), summing to 18 s.", "Its runs, timed or not, include those on the perfect crystal, and any on an element, but not those behind its hull of competing phases."]}}